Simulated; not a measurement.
{"formula": "Bi0.5Eu0.5VO4", "space_group": "I4_1/amd", "property": "random alloy", "of": {"alloy": "Bi1-xEuxVO4", "x": 0.5}, "method": {"name": "r²SCAN on a special quasirandom cell of 96 atoms, at 0 K and without the entropy of mixing; the gap is HSE06's without spin–orbit coupling, from that cell's highest filled level to its lowest empty one", "program": "The DFT code, and icet 4.0 for the arrangement", "known_error": "We have no test on such magnets, and in our tests on 44 magnetic insulators of 3d metals HSE06 missed the measured gap by 0.7 eV on average."}, "notes": ["The gap is that of one small arrangement, whose outermost levels may lie on a few atoms, so it can differ in a larger cell.", "In our tests two codes' mixing energies differed by up to 1.3 meV per atom, which here would be 0.03 eV in the interaction parameter.", "r²SCAN can choose the wrong magnetic order for an end member, or give one to a crystal that really has none.", "Spin–orbit coupling is left out, which may narrow the gap.", "The distances are means over each shared site's 8 nearest atoms.", "r²SCAN puts Eu's filled 4f levels too high, which narrows the gap of a compound of divalent Eu or closes it, and its volume can be 5% too small. It also binds trivalent Eu too weakly, by about 0.6 eV for each Eu atom beyond its usual error, in our test against measurement."], "caution": "Some of these results are doubtful; see the notes after them.", "values": {"band_gap_eV": 2.84, "mixing_energy_meV_per_atom": 0.7, "interaction_parameter_eV_per_shared_site": 0.017, "formation_energy_eV_per_atom": -2.547, "net_spin_moment_μB_per_atom": 0.5, "mean_sizes_of_spin_moments_in_atomic_spheres_μB": {"Eu": 5.94}, "density_g_per_cm3": 5.79, "volume_Å3_per_atom": 14.12, "volume_above_vegards_law_percent": 0.0, "mean_nearest_neighbour_distances_Å": {"Bi–O": 2.44, "Eu–O": 2.42}}, "measured": ["Measured on undoped EuV2BiO8 (alloy, I41/amd): band gap 2.64 eV (diffuse reflectance)."], "structure": {"origin_choice": 2, "cell": {"a": 7.277, "c": 6.4}, "sites": [[{"Bi": 0.5, "Eu": 0.5}, "4a", 0, 0.75, 0.125], ["V", "4b", 0, 0.25, 0.375], ["O", "16h", 0, 0.069, 0.2045]], "relaxed_in": "r²SCAN", "starting_structure": "one between the relaxed BiVO4 and EuVO4, both begun in the structure of BiVO4, which is a measured one from the Crystallography Open Database"}, "ground_state": {"method": "r²SCAN", "program": "dft", "energy_above_hull_meV_per_atom": 1}, "notes_on_the_results": {"notes": ["Those differ slightly, which adds to the error of any difference between the runs, and can by itself fail a check.", "The cell's spins were started in the ferromagnetic order that was found for EuVO4. No other start was tried, so a lower state may exist, and a real alloy's spins may be disordered. The mixing energy is taken from each end member's own lowest state, which for BiVO4 has no moments.", "The structure is the supercell's average, in BiVO4's symmetry, and the atoms lie up to 0.06 Å from its sites. A learned potential took the relaxation's first steps, and DFT finished it.", "The formation energy is relative to rhombohedral Bi, distorted bcc Eu (antiferromagnetic in r²SCAN), bcc V and O₂ molecules.", "Another structure of this formula, one from the Materials Project in space group I-4m2, lies 1 meV per atom above the crystal, which counts as a tie, and has nearly the same volume.", "Its Eu has a moment of about 6 μB, which marks it as trivalent, or nearly so. The real trivalent ion has no moment in its ground state, since its orbital moment, which is left out here, cancels its spin. r²SCAN also puts its one empty majority-spin 4f level at or just above the Fermi level, which closes any real gap or makes it far too narrow."]}, "run_times": {"this_property": ["r²SCAN single point, 3 runs (12 atoms): from 4 s (4×4×4 k-mesh, spin-polarised) to 7 s (32 k-points) on 4 vCPUs, summing to 18 s.", "r²SCAN relaxation (12 atoms, 4×4×4 k-mesh, 7 steps): 8 s on 4 vCPUs (AMD EPYC).", "r²SCAN single point with band energies, 3 runs (12 atoms, 4×4×4 k-mesh): from 6 s (bands at 61 k-points) to 9 s (bands at 32 k-points) on 4 vCPUs, summing to 23 s.", "r²SCAN+SOC single point with band energies, 2 runs (12 atoms, 32 k-points): 28 s (bands at 13 k-points) and 35 s (with a search for the band edges over many further k-points) on 4 vCPUs (Intel Xeon Platinum 8488C).", "The learned potential PET-OMat, first guess at the structure, which DFT may not use (12 atoms): 14 s on 4 vCPUs (AMD EPYC).", "r²SCAN single point, 18 runs (spin-polarised): from 25 s (12 atoms, 4×4×4 k-mesh, light settings) to 5.7 min (24 atoms, 48 k-points, light settings) on 4 vCPUs (Intel Xeon), summing to 27 min.", "r²SCAN single point, 3 runs (spin-polarised): from 28 s to 1.9 min (both of those: 24 atoms, 64 k-points, light settings) on 16 vCPUs, summing to 3.1 min.", "r²SCAN relaxation, 4 runs (spin-polarised): from 38 s (12 atoms, 4×4×4 k-mesh, 7 steps) to 63 s (24 atoms, 54 k-points, 8 steps) on 16 vCPUs, summing to 3.3 min.", "r²SCAN single point, 7 runs (spin-polarised): from 6 s (24 atoms, 32 k-points, light settings) to 4.2 min (96 atoms, 3×3×3 k-mesh) on 16 vCPUs, summing to 5.3 min.", "r²SCAN single point, 8 runs (12 atoms, spin-polarised): from 13 s (4×4×4 k-mesh, light settings) to 56 s (6×6×6 k-mesh) on 4 vCPUs (Intel Xeon), summing to 3.2 min.", "r²SCAN relaxation, 5 runs (spin-polarised): from 12 s (12 atoms, 5×5×5 k-mesh, 7 steps) to 6.2 min (96 atoms, 3×3×3 k-mesh, 5 steps) on 16 vCPUs, summing to 7.7 min.", "r²SCAN single point with band energies, 6 runs (spin-polarised): from 8 s (12 atoms, 6×6×6 k-mesh, bands at 10 k-points) to 9.1 min (96 atoms, 3×3×3 k-mesh, bands at 63 k-points) on 16 vCPUs (AMD EPYC), summing to 22 min.", "The learned potential PET-OMat, relaxations of the shaken end members, with the choice of their supercell (96 atoms): 32 s on 4 vCPUs (Intel Xeon).", "icet and the learned potential PET-OMat, search for a special quasirandom structure, and its relaxation to start DFT from (96 atoms): 26 s on 4 vCPUs (Intel Xeon).", "HSE06 single point (96 atoms, 8 k-points, spin-polarised): 9.9 min on 32 vCPUs (Intel Xeon).", "Together these used 19 vCPU-hours.", "Of these, the runs added for a random alloy's supercell (methods run: r²SCAN, a learned potential, HSE06) used 19 vCPU-hours.", "A calculation may also rest on runs that weren't added for it.", "Its runs, timed or not, include those on its pure end members."]}}